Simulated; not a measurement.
{"material": "amorphous Hf₂Nb₂O₉ on GaN", "family": "amorphous insulators on GaN and silicon carbide", "design": {"channel": "GaN", "host": "Hf", "guest": "Nb", "share": 0.5, "nitrogen": 0}, "what": "one cell of amorphous Hf₂Nb₂O₉", "formula": "Hf16Nb16O72", "method": "Quenched from the melt with the learned potential PET-MAD, which also gave the vibrations, and relaxed with its cell in r²SCAN (our DFT code). The gap with vibrations is from one snapshot, so its difference from the gap at rest is noisy. A gap is at Γ. It passes over one filled level for every 20 anions, and up to as many empty ones that are spread over fewer than ten atoms. The number of empty levels that are passed over is 2 in r²SCAN, 2 in HSE06, and in dielectric-dependent PBE0 2 at rest and 4 in the snapshot. So those four gaps may not all end on the same level. With 2 empty levels passed over in each, and the same filled ones, the gaps would be 3.91, 4.97, 5.76 and 5.60 eV. Our DFT code is version 0.2.0, and VASP is version 6.6.1, in our patched build r10. PET-MAD gives forces in two ways, as the gradient of its energy and by a quicker direct prediction, which needn't agree with it. This cell was quenched with the gradient, and the glasses in the method's own check against measurements with the direct forces. The optical permittivity is from r²SCAN in VASP.", "check_against_measurements": {"summary": "Barriers for holes were compared with 18 photoemission values from three groups, mostly of simple oxides on GaN. A change of insulator within one group's values was 0.63 eV off, against 1.03 eV for predicting no change, but among the metal oxides alone it was hardly better than predicting no change. Barriers for electrons failed the same check (1.6 eV off, no better than no change), and oxynitrides, the interface's own dipole and the other properties are unchecked.", "properties": {"barrier for holes": {"bar": "missed, with an error in a change of 0.63 eV, where 0.5 was allowed and predicting no change gives 1.03", "least_change_taken_as_resolved": "0.65 eV"}}, "failed": {"barrier for electrons": "an error in a change of 1.63 eV, against a bar of 0.50 and 1.60 for predicting no change"}}, "known_limit": "Against 12 measured cases on GaN and SiC, ten of this method's conduction edges were within about 0.8 eV, as often high as low. MgO's was about 3 eV too low, and that of an oxide of Al and Ti 1.5 eV too high. So a change in the barrier for electrons between insulators was no better than predicting none.", "caveats": ["By our own rule, a cell is partly crystallised if its cations' strongest Bragg peak is over half a perfect crystal's. Glassy ones have 0.15 to 0.4 of it, and some lie between.", "The hybrid's gaps of these glasses can miss those of real films by about 2 eV either way. Silica's is 9.9 eV against a measured 8.9 (Afanas'ev and Stesmans, 2000), and MgO's barriers on GaN are 2.3 eV for holes and 0.1 for electrons, against a measured 1.2 and 2.8 (Supardan and colleagues, 2019)."], "quench_ps": 13.8, "partly_crystallised": false, "density_g_cm3": 5.945, "optical_permittivity_zz": 3.966, "gap_ev": {"r2scan": 3.908, "hse06": 4.973, "dielectric_dependent_pbe0": 5.762, "dielectric_dependent_pbe0_with_vibrations": 5.692}, "cations": {"Hf": {"anions_around": 6.5, "median_bond_angstrom": 2.116}, "Nb": {"anions_around": 5.312, "median_bond_angstrom": 1.926}}, "largest_force_left_ev_angstrom": 0.04, "structure_from_learned_potential": {"lattice_angstrom": [[11.547, 0.0, 0.0], [0.0, 11.547, 0.0], [0.0, 0.0, 11.547]], "sites_fractional": [["O", 0.7563, 0.1997, 0.2331], ["Hf", 0.6264, 0.8052, 0.9961], ["Nb", 0.9897, 0.7275, 0.405], ["Hf", 0.2435, 0.8086, 0.3919], ["O", 0.0325, 0.0028, 0.8129], ["O", 0.5509, 0.6404, 0.5466], ["O", 0.161, 0.2231, 0.773], ["Hf", 0.9436, 0.1729, 0.5095], ["Hf", 0.6483, 0.0956, 0.92], ["O", 0.4955, 0.5192, 0.034], ["O", 0.93, 0.4748, 0.6971], ["O", 0.8738, 0.0206, 0.0949], ["Hf", 0.5746, 0.4721, 0.5995], ["Nb", 0.2506, 0.1855, 0.1477], ["O", 0.5592, 0.7002, 0.8743], ["O", 0.2827, 0.674, 0.5024], ["O", 0.2922, 0.0092, 0.7346], ["O", 0.9356, 0.2936, 0.0962], ["Nb", 0.5053, 0.8, 0.5323], ["O", 0.8523, 0.3327, 0.4239], ["Nb", 0.6292, 0.0742, 0.2033], ["Hf", 0.4198, 0.0645, 0.4041], ["O", 0.5977, 0.9195, 0.8588], ["O", 0.7172, 0.9777, 0.2938], ["O", 0.7399, 0.2595, 0.9081], ["O", 0.3267, 0.0738, 0.0657], ["O", 0.1207, 0.1128, 0.1977], ["O", 0.188, 0.314, 0.0661], ["O", 0.9647, 0.328, 0.8648], ["Hf", 0.7295, 0.6603, 0.4352], ["O", 0.8819, 0.5864, 0.3764], ["O", 0.739, 0.5175, 0.5328], ["Nb", 0.8488, 0.6375, 0.028], ["O", 0.7472, 0.1445, 0.4733], ["O", 0.8072, 0.03, 0.8763], ["O", 0.8863, 0.1707, 0.6793], ["O", 0.4965, 0.1085, 0.8334], ["Hf", 0.086, 0.7654, 0.1372], ["O", 0.4886, 0.7888, 0.1088], ["O", 0.8393, 0.805, 0.399], ["O", 0.8956, 0.988, 0.5469], ["O", 0.0236, 0.3271, 0.5578], ["Nb", 0.4401, 0.9575, 0.8075], ["O", 0.0796, 0.6716, 0.7526], ["O", 0.4606, 0.4527, 0.2635], ["O", 0.62, 0.1881, 0.0701], ["Hf", 0.9168, 0.4754, 0.5155], ["O", 0.2605, 0.8535, 0.2034], ["O", 0.5597, 0.1725, 0.3232], ["Hf", 0.7391, 0.9559, 0.4688], ["O", 0.6749, 0.8044, 0.5287], ["O", 0.0666, 0.9263, 0.0662], ["Nb", 0.7079, 0.2669, 0.3793], ["O", 0.6845, 0.3948, 0.7118], ["O", 0.3752, 0.898, 0.942], ["O", 0.2468, 0.416, 0.3888], ["O", 0.2024, 0.6722, 0.0606], ["O", 0.8325, 0.6057, 0.8451], ["O", 0.0119, 0.8769, 0.2787], ["Hf", 0.9358, 0.9175, 0.9489], ["O", 0.4231, 0.7957, 0.3966], ["O", 0.468, 0.9985, 0.2301], ["O", 0.8878, 0.8449, 0.7642], ["O", 0.3956, 0.2007, 0.4969], ["O", 0.0917, 0.8099, 0.4936], ["Nb", 0.9819, 0.0206, 0.2142], ["Nb", 0.8455, 0.016, 0.7083], ["Nb", 0.0436, 0.3728, 0.0032], ["Nb", 0.1464, 0.0751, 0.7196], ["O", 0.1474, 0.4489, 0.8769], ["O", 0.5898, 0.3575, 0.4536], ["Hf", 0.4059, 0.3427, 0.4003], ["O", 0.0032, 0.7396, 0.9584], ["O", 0.0067, 0.5268, 0.0256], ["Hf", 0.0812, 0.3704, 0.7233], ["O", 0.406, 0.4551, 0.5337], ["Hf", 0.7617, 0.3055, 0.0793], ["O", 0.0956, 0.0979, 0.5716], ["O", 0.6909, 0.6491, 0.0783], ["O", 0.8954, 0.6774, 0.5757], ["Hf", 0.8046, 0.412, 0.8237], ["O", 0.6238, 0.6328, 0.3021], ["O", 0.0695, 0.5634, 0.4856], ["Nb", 0.2345, 0.5217, 0.511], ["O", 0.6834, 0.4094, 0.2041], ["O", 0.7889, 0.4631, 0.9983], ["O", 0.2777, 0.9734, 0.4218], ["O", 0.7017, 0.0018, 0.655], ["O", 0.4893, 0.4928, 0.7582], ["O", 0.8008, 0.8054, 0.9867], ["Nb", 0.3824, 0.9088, 0.1167], ["O", 0.6217, 0.9768, 0.0612], ["O", 0.9463, 0.1056, 0.3455], ["O", 0.9235, 0.686, 0.1601], ["Nb", 0.9246, 0.6895, 0.7326], ["Nb", 0.457, 0.5801, 0.884], ["Hf", 0.1463, 0.6194, 0.9102], ["O", 0.3386, 0.2118, 0.2765], ["O", 0.5471, 0.9697, 0.4794], ["O", 0.311, 0.6383, 0.8588], ["O", 0.123, 0.6975, 0.302], ["O", 0.4459, 0.8504, 0.6748], ["O", 0.2071, 0.4633, 0.6579], ["Nb", 0.575, 0.5279, 0.1868]]}, "structure_after_r2scan": {"lattice_angstrom": [[11.563, -0.015, -0.24], [-0.015, 11.415, 0.069], [-0.24, 0.069, 11.632]], "sites_fractional": [["O", 0.7575, 0.2001, 0.2319], ["Hf", 0.6216, 0.8027, 0.9993], ["Nb", 0.9894, 0.7277, 0.3994], ["Hf", 0.2439, 0.808, 0.3939], ["O", 0.0274, 0.0024, 0.8169], ["O", 0.5575, 0.6418, 0.5483], ["O", 0.162, 0.2197, 0.7807], ["Hf", 0.9433, 0.1741, 0.5106], ["Hf", 0.6474, 0.0963, 0.9197], ["O", 0.4997, 0.5123, 0.0294], ["O", 0.9332, 0.4756, 0.7003], ["O", 0.8671, 0.0253, 0.0931], ["Hf", 0.5769, 0.4712, 0.597], ["Nb", 0.2464, 0.1771, 0.1462], ["O", 0.5526, 0.7008, 0.8754], ["O", 0.2834, 0.6736, 0.5089], ["O", 0.2863, 0.9992, 0.746], ["O", 0.9372, 0.2942, 0.0985], ["Nb", 0.51, 0.8037, 0.5319], ["O", 0.8542, 0.334, 0.4216], ["Nb", 0.629, 0.0759, 0.1991], ["Hf", 0.4215, 0.0679, 0.397], ["O", 0.6025, 0.9203, 0.8575], ["O", 0.7193, 0.9773, 0.2891], ["O", 0.7412, 0.2617, 0.9118], ["O", 0.3131, 0.0612, 0.066], ["O", 0.1159, 0.1151, 0.2036], ["O", 0.1877, 0.3075, 0.0619], ["O", 0.9652, 0.323, 0.8665], ["Hf", 0.7312, 0.6622, 0.4384], ["O", 0.8796, 0.5875, 0.3777], ["O", 0.7413, 0.5141, 0.5322], ["Nb", 0.8499, 0.6387, 0.028], ["O", 0.7496, 0.1469, 0.4667], ["O", 0.805, 0.0353, 0.8723], ["O", 0.8862, 0.1763, 0.6759], ["O", 0.4946, 0.1078, 0.8308], ["Hf", 0.0885, 0.7666, 0.1374], ["O", 0.492, 0.7784, 0.1186], ["O", 0.8399, 0.808, 0.3971], ["O", 0.8952, 0.9874, 0.5525], ["O", 0.026, 0.3286, 0.5619], ["Nb", 0.4425, 0.9531, 0.8076], ["O", 0.0766, 0.6818, 0.758], ["O", 0.4586, 0.4575, 0.2596], ["O", 0.6188, 0.1905, 0.0666], ["Hf", 0.9181, 0.4758, 0.5182], ["O", 0.2611, 0.8514, 0.2065], ["O", 0.5633, 0.1733, 0.3174], ["Hf", 0.7422, 0.9582, 0.4641], ["O", 0.68, 0.8071, 0.5286], ["O", 0.0605, 0.9306, 0.0707], ["Nb", 0.706, 0.2737, 0.3732], ["O", 0.6874, 0.392, 0.7114], ["O", 0.389, 0.8907, 0.9456], ["O", 0.241, 0.4175, 0.3894], ["O", 0.2075, 0.6827, 0.0586], ["O", 0.8312, 0.6052, 0.8429], ["O", 0.0088, 0.8732, 0.2761], ["Hf", 0.93, 0.9209, 0.9499], ["O", 0.4236, 0.7903, 0.3979], ["O", 0.4691, 0.9964, 0.2265], ["O", 0.88, 0.8457, 0.7641], ["O", 0.4035, 0.2035, 0.4903], ["O", 0.0925, 0.8092, 0.4903], ["Nb", 0.9766, 0.0216, 0.2154], ["Nb", 0.8407, 0.0206, 0.7075], ["Nb", 0.0421, 0.3714, 0.005], ["Nb", 0.1431, 0.0708, 0.7271], ["O", 0.1457, 0.4502, 0.8802], ["O", 0.5896, 0.3607, 0.4482], ["Hf", 0.4012, 0.3492, 0.3953], ["O", 0.9989, 0.7425, 0.9626], ["O", 0.011, 0.5292, 0.0246], ["Hf", 0.0846, 0.37, 0.7285], ["O", 0.4069, 0.4562, 0.5316], ["Hf", 0.7621, 0.3077, 0.081], ["O", 0.0952, 0.0973, 0.5778], ["O", 0.6923, 0.648, 0.0795], ["O", 0.8938, 0.6775, 0.5757], ["Hf", 0.8078, 0.4131, 0.8246], ["O", 0.6255, 0.6341, 0.3024], ["O", 0.0696, 0.5646, 0.488], ["Nb", 0.2338, 0.5199, 0.5153], ["O", 0.6823, 0.4093, 0.2071], ["O", 0.7923, 0.4652, 0.0003], ["O", 0.2815, 0.9747, 0.4187], ["O", 0.6978, 0.009, 0.6486], ["O", 0.4934, 0.4929, 0.7536], ["O", 0.7959, 0.8065, 0.985], ["Nb", 0.384, 0.8985, 0.1191], ["O", 0.616, 0.976, 0.0601], ["O", 0.9452, 0.0995, 0.349], ["O", 0.9266, 0.6806, 0.1616], ["Nb", 0.9206, 0.6911, 0.7322], ["Nb", 0.4567, 0.5737, 0.8797], ["Hf", 0.1462, 0.6219, 0.9122], ["O", 0.3417, 0.21, 0.2717], ["O", 0.5508, 0.9692, 0.471], ["O", 0.309, 0.6309, 0.8588], ["O", 0.1249, 0.6965, 0.3024], ["O", 0.4495, 0.855, 0.6704], ["O", 0.2117, 0.4591, 0.6616], ["Nb", 0.574, 0.5312, 0.1858]]}, "run_times": ["r²SCAN and HSE06 on the channel's crystal in our DFT code (4 atoms): 11 s on 16 vCPUs (Intel Xeon).", "melt and quench of the insulator on the channel with PET-MAD, 10 runs (281 atoms): 867 to 1,239 s each on 16 vCPUs (AMD EPYC, Intel Xeon).", "r²SCAN relaxation of the stack in our DFT code, 10 runs (371 atoms): 460 to 1,117 s each on 16 vCPUs (AMD EPYC, Intel Xeon).", "melt, quench and vibrations of the glass with PET-MAD, on its energy's gradient, 6 runs (104 atoms): 3,554 to 3,708 s each on 4 vCPUs (AMD EPYC).", "r²SCAN relaxation of the glass in our DFT code, 6 runs (104 atoms): 164 to 990 s each on 16 vCPUs (AMD EPYC, Intel Xeon).", "levels of the glass in our DFT code, once with HSE06 and twice with dielectric-dependent PBE0, 6 runs (104 atoms): 339 to 436 s each on 16 vCPUs (AMD EPYC)."]}